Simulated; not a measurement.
{"formula": "C19H13Br2N3O2", "space_group": "C2/c", "property": "effective masses", "method": {"name": "r²SCAN+rVV10 without spin–orbit coupling or phonons, as the bare bands' conductivity masses, averaged over each edge's carriers at 300 K", "program": "The DFT code and BoltzTraP2 26.3.1"}, "notes": ["A carrier's mass is the harmonic mean over directions.", "The distance to the next band is the least at one k-point, among the states within 0.1 eV of the edge.", "A density-of-states mass gives the effective density of states at 300 K, and can lie under the conductivity mass where a band isn't parabolic.", "Values are capped at 50 mₑ. A heavier mass is only rough, and the interpolation's noise can make it far too light.", "Coordinates of k are in the reciprocal axes of the conventional cell.", "The remaining notes are on the crystal's structure and ground state.", "In a crystal of molecules, the gap in r²SCAN+rVV10 was typically 35 to 45% narrower than by G₀W₀ in our tests."], "values": {"electron_mass_mₑ": 10, "electron_masses_by_direction_mₑ": {"at 2° from c": 3.7, "at 2° from the normal to the bc plane": "over 50", "along b": "over 50"}, "electron_density_of_states_mass_mₑ": 9.0, "effective_density_of_conduction_states_at_300_K_per_cm3": 6.8e+20, "conduction_bottom_at": "zone-boundary point k = (0.5, 0.5, 0)", "distance_to_the_next_conduction_band_eV": 0.0, "hole_mass_mₑ": 6.1, "hole_masses_by_direction_mₑ": {"at 2° from [10−1]": 2.3, "at 7° from [101]": 15, "along b": "over 50"}, "hole_density_of_states_mass_mₑ": 7.6, "effective_density_of_valence_states_at_300_K_per_cm3": 5.3e+20, "valence_top_at": "zone-boundary point k = (0.5, 0.5, 0)", "distance_to_the_next_valence_band_eV": 0.0}, "structure": {"cell": {"a": 9.447, "b": 22.469, "c": 8.64, "beta": 107.87}, "sites": [["C", "4e", 0, 0.1611, 0.25], ["C", "8f", 0.0489, 0.3972, 0.536], ["C", "8f", 0.0661, 0.3398, 0.486], ["C", "8f", 0.0792, 0.0681, 0.1731], ["C", "8f", 0.0817, 0.13, 0.1681], ["C", "8f", 0.1316, 0.4431, 0.4992], ["C", "8f", 0.1677, 0.0331, 0.088], ["C", "8f", 0.1655, 0.327, 0.4011], ["C", "8f", 0.229, 0.4314, 0.4094], ["C", "8f", 0.2458, 0.373, 0.3617], ["H", "4e", 0, 0.2093, 0.25], ["H", "8f", 0.0318, 0.4066, 0.9015], ["H", "8f", 0.1203, 0.488, 0.5383], ["H", "8f", 0.1477, 0.1522, 0.1026], ["H", "8f", 0.1483, 0.0349, 0.7309], ["H", "8f", 0.1791, 0.282, 0.3628], ["H", "8f", 0.1792, 0.1361, 0.7086], ["O", "8f", 0.2135, 0.0561, 0.9831], ["N", "4e", 0, 0.0377, 0.25], ["N", "8f", 0.1902, 0.0242, 0.6391], ["Br", "8f", 0.0572, 0.2783, 0.9746]], "relaxed_in": "r²SCAN+rVV10", "starting_structure": "a measured one from the Crystallography Open Database"}, "ground_state": {"method": "r²SCAN+rVV10", "program": "dft", "energy_above_hull_meV_per_atom": 280, "magnetic_order": "none"}, "notes_on_the_results": {"notes": ["Electrons, whose edge lies at the zone-boundary point k = (0.5, 0.5, 0): 3.68 mₑ at 2° from c, 57 at 2° from the normal to the bc plane and 230 along b, with a harmonic mean of 10.2. Their density-of-states mass, with all bands and valleys, is 9.02 mₑ. At the edge's own wavevector, the next band lies 0.09 eV higher. Among the states within 0.1 eV of the edge, that vertical distance falls to zero.", "Holes, whose edge lies at the zone-boundary point k = (0.5, 0.5, 0): 2.34 mₑ at 2° from [10−1], 15.0 at 7° from [101] and 400 along b, with a harmonic mean of 6.05. Their density-of-states mass, with all bands and valleys, is 7.60 mₑ. At the edge's own wavevector, the next band lies 0.23 eV lower. Among the states within 0.1 eV of the edge, that vertical distance falls to zero."], "on_the_method": {"known_error": "We have no test on crystals of molecules or on bands as narrow as its electrons' and holes', whose masses depend strongly on the functional, and whose real carriers often hop as small polarons."}}, "run_times": {"this_property": ["r²SCAN+rVV10 single point with band energies, 6 runs (78 atoms, 12 k-points): from 9 s (bands at 1 k-point) to 4.6 min (bands at 320 k-points) on 16 vCPUs (Intel Xeon), summing to 11 min.", "BoltzTraP2, band interpolation and Boltzmann transport (78 atoms, 8 bands, 339 irreducible k-points): 4 s on 4 vCPUs (AMD EPYC).", "Together these used 3.1 vCPU-hours."]}}